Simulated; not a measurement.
{"formula": "TbN", "space_group": "Fm-3m", "property": "relaxed structure and ground state", "method": {"name": "PBE0", "program": "our DFT code", "in_general": "The crystal is relaxed with density functional theory in our DFT code, a plane-wave PAW code, using PBE0, a hybrid functional with a quarter of exact exchange, with spin. DFT starts from a learned potential's guess (PET-MAD or PET-OMat) where that lies near the starting structure, and from the starting structure too where the guess goes far. A few collinear magnetic orders are tried wherever a moment survives, and the relaxation keeps the starting symmetry unless such an order lowers it. All this is at 0 K, for perfectly ordered crystals, without zero-point energy, spin–orbit coupling, a Hubbard U or long-range dispersion forces. Here r²SCAN relaxes each crystal first and searches its magnetic orders. PBE0 then relaxes it again on a coarser k-mesh, and its energy is corrected to the usual mesh by the change that r²SCAN shows between the two. In HSE06, where we tested it, that leaves an error of about 2 meV per atom in an insulator, and up to 20 in a metal. Where both functionals give a crystal no moments and a gap of over 0.15 eV, and r²SCAN shows that the coarser mesh displaces its structure, that is corrected in the same way.", "caveats": ["PBE0 is meant for wide gaps. In our tests, those that it put under 5 eV were 0.5 eV too wide on average, though ZnO's and AgCl's were a little too narrow.", "Holding 4f in the core can leave false steps in formation energy against La and Lu, which keep it in the valence. We haven't measured them in PBE0. A frozen 4f shell overstates the lanthanides' contraction. In our r²SCAN tests against measured cells, insulators' volumes were typically 2% too large with Pr or Nd and 1 to 2% too small with Dy to Tm, against 0.5% too large with Y, La or Lu.", "Our PAW files hold the 4f electrons of Tb in the core, as those of a trivalent ion, so its 4f moments and levels are left out unless a method treats that shell by name."]}, "notes": ["Tb is calculated as trivalent, with its 4f electrons held in the core, so their moment and levels are left out. Its PAW file is pslibrary's, regenerated by Quantum ESPRESSO 7.5's atomic code with an added f projector that was set by agreement with VASP.", "Holding 4f in the core can leave false steps in formation energy against La and Lu, which keep it in the valence. We haven't measured them in PBE0. A frozen 4f shell overstates the lanthanides' contraction. In our r²SCAN tests against measured cells, insulators' volumes were typically 2% too large with Pr or Nd and 1 to 2% too small with Dy to Tm, against 0.5% too large with Y, La or Lu."], "values": {"volume_Å3_per_atom": 14.91, "density_g_per_cm3": 9.63, "formation_energy_eV_per_atom": -1.764, "band_gap_eV": 1.42, "least_direct_gap_eV": 1.79, "magnetic_order_without_4f_moments": "none"}, "structure": {"cell": {"a": 4.923}, "sites": [["Tb", "4a", 0, 0, 0], ["N", "4b", 0.5, 0.5, 0.5]], "relaxed_in": "PBE0", "starting_structure": "a measured one from the Crystallography Open Database", "before_relaxation": {"space_group": "Fm-3m", "cell": {"a": 4.933}, "sites": [["Tb", "4a", 0, 0, 0], ["N", "4b", 0.5, 0.5, 0.5]]}}, "measured": ["Measured at an unlisted temperature: a = 4.933 Å (Wyckoff, Crystal Structures, volume 1, 1963; COD 9008735). The relaxed volume is 0.6% smaller."], "notes_on_the_results": {"notes": ["Relaxed TbN: space group Fm-3m, 2 atoms in the primitive cell, 14.91 Å³ per atom, 9.63 g/cm³", "Neighbours: Tb has 6 N at 2.46 Å and 12 Tb at 3.48 Å [TbN₆ octahedron]. N has 6 Tb at 2.46 Å.", "Formation energy: −1.764 eV per atom, from hcp Tb (space group P6_3/mmc, with weak ferromagnetic 5d moments in PBE0) and N₂ molecules.", "Magnetism: no moments. Tb's 4f moment is left out, since its 4f electrons are held in the core.", "r²SCAN had relaxed the crystal to 14.94 Å³ per atom.", "Band gap (PBE0): 1.42 eV, indirect, from Γ to X. The least direct gap is 1.79 eV, at X. On this structure r²SCAN's gap is 0.31 eV, and its least direct gap is 0.62 eV. PBE0 is meant for wide gaps. In our tests, those that it put under 5 eV were 0.5 eV too wide on average, though ZnO's and AgCl's were a little too narrow."]}, "run_times": {"this_calculation": ["Our DFT code, r²SCAN single point, 7 runs (2 atoms): from 3 s (14×14×14 k-mesh) to 9 s (12×12×12 k-mesh) on 4 vCPUs, summing to 35 s.", "Our DFT code, r²SCAN relaxation (2 atoms, 9×9×9 k-mesh, 5 steps): 6 s on 4 vCPUs (AMD EPYC).", "Our DFT code, PBE0 relaxation (2 atoms, 7×7×7 k-mesh, 4 steps): 42 s on 16 vCPUs (AMD EPYC).", "Our DFT code, r²SCAN single point with band energies, 2 runs (2 atoms, 9×9×9 k-mesh): 4 s (bands at 13 k-points) and 10 s (bands at 132 k-points) on 4 vCPUs.", "Our DFT code, PBE0 single point (2 atoms, 8×8×8 k-mesh): 4 s on 16 vCPUs (AMD EPYC).", "Our DFT code, PBE0 single point with band energies (2 atoms, 8×8×8 k-mesh, bands at 1 k-point): 6 s on 16 vCPUs (AMD EPYC).", "Together these used 18 vCPU-minutes."]}}